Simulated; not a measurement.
{"formula": "Ba2P2TeO9", "space_group": "P-1", "property": "Seebeck coefficient against doping and temperature", "of": {"carriers": "holes"}, "method": {"name": "Boltzmann equation at a constant relaxation time, on HSE06's bands with spin–orbit coupling, as our own script fitted them to its levels and r²SCAN's", "program": "The DFT code and BoltzTraP2 26.3.1", "known_error": "In our only tests with gaps over 1 eV in r²SCAN, on three oxides and TiCoSb, whose gaps reach 2.2 eV, it fell short of all 14 measured coefficients, typically by a third."}, "notes": ["BoltzTraP2 interpolated the bands from 224 k-points that symmetry leaves distinct, and misses further points near the edges by about 1 meV.", "Each mass is that of one parabolic band with as many holes and the same conductivity or Seebeck coefficient.", "The values without an axis are for grains of all orientations side by side. In so low a symmetry the axes are the conductivity's principal ones, which are found anew at each doping and temperature.", "While one sign of carrier conducts, the coefficient depends on how the relaxation time changes with energy, and not on its length. The second set of values has scattering in proportion to the density of states, which in doped crystals missed measurements by more, nearly always falling short, and sometimes had the wrong sign.", "The highest power factor is sought among the dopings of 10¹⁷ to 10²¹ per cm³ that give the coefficient the carriers' own sign, and leave the Fermi level within 0.5 eV of the gap.", "Doping only moves the Fermi level in the static crystal's bands, which is crude at 10²¹ per cm³. Phonon drag and polarons are left out, and whether the crystal can be so doped or so heated isn't calculated.", "The remaining notes are on the crystal's structure and ground state.", "The gap in r²SCAN is typically 20 to 30% too narrow, by our tests."], "structure": {"cell": {"a": 6.955, "b": 7.407, "c": 8.934, "alpha": 76.84, "beta": 80.1, "gamma": 75.66}, "sites": [["Ba", "2i", 0.1027, 0.3834, 0.2434], ["Ba", "2i", 0.3673, 0.8052, 0.4173], ["P", "2i", 0.1381, 0.1213, 0.6463], ["P", "2i", 0.3775, 0.5193, 0.8172], ["Te", "2i", 0.3525, 0.8883, 0.9555], ["O", "2i", 0.0366, 0.7083, 0.3494], ["O", "2i", 0.0687, 0.9352, 0.6745], ["O", "2i", 0.199, 0.5261, 0.94], ["O", "2i", 0.2767, 0.1104, 0.7763], ["O", "2i", 0.2799, 0.149, 0.4942], ["O", "2i", 0.3302, 0.5211, 0.6568], ["O", "2i", 0.3792, 0.0726, 0.0998], ["O", "2i", 0.4476, 0.6544, 0.1439], ["O", "2i", 0.4688, 0.6999, 0.8051]], "relaxed_in": "r²SCAN", "starting_structure": "a calculated one from the Materials Project"}, "values": {"net_doping_per_cm3": [1e+18, 1e+19, 1e+20, 1e+21], "seebeck_coefficient_microvolt_per_K": {"300 K": [690, 491, 293, 97], "600 K": [740, 541, 343, 143], "900 K": [773, 575, 376, 178]}, "seebeck_coefficient_with_scattering_by_density_of_states_microvolt_per_K": {"300 K": [656, 457, 261, 76], "600 K": [717, 518, 320, 122], "900 K": [753, 554, 356, 157]}, "seebeck_coefficient_by_axis_microvolt_per_K": {"best conducting": {"300 K": [693, 495, 297, 103], "600 K": [740, 542, 343, 141], "900 K": [769, 571, 372, 172]}, "second": {"300 K": [683, 485, 286, 84], "600 K": [737, 539, 340, 144], "900 K": [774, 576, 378, 180]}, "third": {"300 K": [685, 487, 289, 94], "600 K": [744, 546, 348, 153], "900 K": [791, 593, 395, 202]}}, "conductivity_over_relaxation_time_1e18_per_ohm_m_s": {"300 K": [0.0068, 0.068, 0.67, 5.6], "600 K": [0.0046, 0.045, 0.45, 3.8], "900 K": [0.0031, 0.031, 0.31, 2.7]}, "conductivity_over_relaxation_time_by_axis_1e18_per_ohm_m_s": {"best conducting": {"300 K": [0.013, 0.13, 1.3, 11], "600 K": [0.0087, 0.087, 0.86, 7.3], "900 K": [0.0059, 0.059, 0.58, 5.1]}, "second": {"300 K": [0.0056, 0.056, 0.55, 4.3], "600 K": [0.0035, 0.035, 0.35, 2.9], "900 K": [0.0024, 0.024, 0.24, 2.1]}, "third": {"300 K": [0.0021, 0.021, 0.21, 1.6], "600 K": [0.0014, 0.014, 0.14, 1.2], "900 K": [0.001, 0.01, 0.1, 0.9]}}, "fermi_level_below_the_valence_band_top_eV": {"300 K": [-0.15, -0.09, -0.03, 0.05], "600 K": [-0.36, -0.24, -0.12, 0.02], "900 K": [-0.58, -0.41, -0.23, -0.03]}, "conductivity_mass_in_electron_masses": {"300 K": [4.1, 4.1, 4.2, 5.0], "600 K": [6.2, 6.2, 6.3, 7.5], "900 K": [9.0, 9.0, 9.1, 11]}, "seebeck_mass_in_electron_masses": {"300 K": [4.6, 4.6, 4.5, 3.5], "600 K": [3.4, 3.4, 3.3, 2.8], "900 K": [2.9, 2.9, 2.9, 2.6]}, "highest_power_factor_over_relaxation_time_1e10_W_per_m_K2_s": {"300 K": 7.8, "600 K": 8.6, "900 K": 8.6}, "doping_at_that_power_factor_per_cm3": {"300 K": 4e+20, "600 K": 6e+20, "900 K": 8e+20}, "seebeck_coefficient_at_that_power_factor_microvolt_per_K": {"300 K": 182, "600 K": 193, "900 K": 197}, "gap_of_these_bands_eV": 5.12}, "ground_state": {"method": "r²SCAN", "program": "dft", "energy_above_hull_meV_per_atom": 0, "magnetic_order": "none"}, "notes_on_the_results": {"notes": ["The bands are r²SCAN's, corrected by a fit to HSE06's own levels at 49 k-points. Near the edges the fit misses a point that is left out of it by about 11 meV, on average.", "The bands have a gap of 5.12 eV, against a gap of 4.12 eV in r²SCAN with spin–orbit coupling.", "Within 0.3 eV of their top, the valence bands have maxima at the zone-boundary point k = (0.5, 0.5, 0.5) (one valley), at the zone-boundary point k = (0.5, 0.5, 0) (one valley, 0.13 eV lower) and at the zone-boundary point k = (0, 0.5, 0) (one valley, 0.27 eV lower). Here k is in the reciprocal axes of the conventional cell. Near the valence band's top the fit misses one of HSE06's own levels by 42 meV, so a valley there may be only the fit's, and the holes' masses and coefficients may be well off. Valleys with a barrier of under 15 meV between them count as one."]}, "run_times": {"this_property": ["r²SCAN+SOC single point with band energies, 5 runs (28 atoms, 24 k-points): from 27 s (bands at 7 k-points) to 90 s (bands at 74 k-points) on 16 vCPUs (AMD EPYC), summing to 5.7 min.", "Gaussian-process model of a hybrid's correction to the bands, 4 runs: 1 to 2 s each on 4 vCPUs (AMD EPYC), summing to 7 s.", "HSE06+SOC single point with band energies, 6 runs (28 atoms, 12 k-points, light settings): from 79 s (bands at 6 k-points) to 1.7 min (bands at 9 k-points) on 32 vCPUs (AMD EPYC), summing to 9.1 min.", "BoltzTraP2, band interpolation and Boltzmann transport (28 atoms, 16 bands, 224 irreducible k-points): 3 s on 4 vCPUs (AMD EPYC).", "BoltzTraP2, band interpolation and search for valleys (28 atoms, 16 bands, 224 irreducible k-points): 2 s on 4 vCPUs (AMD EPYC).", "Together these used 6.4 vCPU-hours."]}}